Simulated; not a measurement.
{"formula": "Mg2AgBi", "space_group": "P4/mmm", "property": "electric field gradients and quadrupole couplings", "method": {"name": "r²SCAN", "program": "dft", "known_error": "In our tests on 74 crystals, 83 quadrupole couplings of various elements lay typically 10% from the measured ones, and within 25% four times in five, though small ones can be far off."}, "notes": ["The gradients are for atoms at rest. Vzz is the tensor's principal value of largest size. A coupling is the size of eQVzz/h, for the isotope's tabulated quadrupole moment Q (Stone, IAEA, INDC(NDS)-0833, 2021, and for Bi arXiv:2503.19488). The gradients are calculated with harder PAW data than usual, which can change the gradients at elements other than Bi by about a tenth.", "Spin–orbit coupling is left out, which can move the gradients at and beside Bi. In our tests it moved some heavy elements' by next to nothing, and Bi's in Bi₂Se₃ by over half."], "caution": "Some of these results are doubtful; see the notes after them.", "structure": {"cell": {"a": 4.599, "c": 4.174}, "sites": [["Mg", "2e", 0, 0.5, 0.5], ["Ag", "1a", 0, 0, 0], ["Bi", "1c", 0.5, 0.5, 0]], "relaxed_in": "r²SCAN", "starting_structure": "a calculated one from the Alexandria database"}, "values": {"sites": {"Mg": {"Vzz_1e21_V_per_m2": -0.51, "asymmetry": 0.13, "isotope": "25Mg", "quadrupole_coupling_size_MHz": 2.45, "highest_NQR_line_MHz": 0.731}, "Ag": {"Vzz_1e21_V_per_m2": -1.57, "asymmetry": 0.0}, "Bi": {"Vzz_1e21_V_per_m2": -39.8, "asymmetry": 0.0, "Vzz_axis": "along c", "isotope": "209Bi", "quadrupole_coupling_size_MHz": 406, "highest_NQR_line_MHz": 67.6}}}, "ground_state": {"method": "r²SCAN", "program": "dft", "energy_above_hull_meV_per_atom": 150, "magnetic_order": "none"}, "notes_on_the_results": {"notes": ["By Löwdin's projections, Bi's p orbital along the axis of Vzz holds 1.62 electrons, and the two across it 1.46 each on average. These counts move charge from anions to cations, so they compare only between sites with like neighbours, and to about 0.03 electron. In our tests an imbalance of under 0.2 electron followed the gradient poorly.", "At Mg and Ag, a coarser mesh of k-points may change the gradient by up to a quarter, or by 0.04 × 10²¹ V/m² where it is small."]}, "run_times": {"this_property": ["r²SCAN single point with electric field gradients (4 atoms, 10,982 k-points, 800 eV cutoff): 47 s on 16 vCPUs (Intel Xeon).", "r²SCAN single point with electric field gradients (4 atoms, 4,394 k-points, 800 eV cutoff): 76 s on 4 vCPUs (Intel Xeon).", "r²SCAN single point (4 atoms, 2,200 k-points): 27 s on 4 vCPUs (Intel Xeon).", "Together these used 19 vCPU-minutes."]}}